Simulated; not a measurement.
{"formula": "BaVO2(PO4)", "space_group": "P2_1/c", "property": "dielectric response", "method": {"name": "r²SCAN perturbation theory, at 0 K", "program": "dft", "known_error": "In our tests against measurements, in r²SCAN, electronic permittivities under 5, in transition metals' compounds, were typically 10% off (4 crystals), and static ones under 20 were 4% off (85, mostly measured at room temperature)."}, "notes": ["The indices and the reflectance, at normal incidence, hold well below the gap and above the vibrations, and the polarisability is by Clausius and Mossotti's relation. A single permittivity is a mean over directions, and the single index and the reflectance follow from the mean electronic permittivity. The principal indices are listed lowest first, and the birefringence is their spread.", "Tensors have x along a and y in the plane of a and b, and a Born tensor is that of the atom at its site's listed position, with a row for each direction of the field. An element's sites are numbered in the structure's order.", "The listed frequencies are harmonic, at Γ and transverse, with each degenerate set given once. Stability away from Γ wasn't calculated.", "The remaining notes are on the crystal's structure and ground state.", "In our tests on thirteen oxides of pentavalent V, the gap in r²SCAN was from 13% narrower than the measured one to 30% wider, and more often wider."], "values": {"static_permittivity": 12.2, "electronic_permittivity": 3.45, "ionic_permittivity": 8.74, "refractive_index": 1.86, "principal_refractive_indices": [1.797, 1.871, 1.9], "birefringence": 0.103, "reflectance_below_the_gap": 0.09, "electronic_polarisability_Å3_per_formula_unit": 13.3, "static_permittivity_tensor": [[9.12, 0, 0.67], [0, 15.2, 0], [0.67, 0, 12.2]], "electronic_permittivity_tensor": [[3.23, 0, 0.01], [0, 3.61, 0], [0.01, 0, 3.5]], "born_charges_e": [{"site": "Ba", "mean": 2.96, "tensor": [[3.03, -0.01, 0.03], [0.14, 3.08, -0.57], [0.1, -0.28, 2.78]]}, {"site": "V", "mean": 4.29, "tensor": [[3.35, -0.96, 0.02], [-1.44, 4.84, 0.33], [-0.09, 0.57, 4.67]]}, {"site": "P", "mean": 3.79, "tensor": [[3.15, 0.18, 0.19], [0.55, 4.01, -1.07], [0.02, -0.91, 4.22]]}, {"site": "O1", "mean": -1.64, "tensor": [[-2.29, 0.7, 0.87], [1.04, -1.14, -0.56], [0.97, -0.46, -1.49]]}, {"site": "O2", "mean": -1.86, "tensor": [[-1.92, -0.28, -0.74], [-0.06, -1.71, 0.08], [-0.9, 0.15, -1.94]]}, {"site": "O3", "mean": -1.91, "tensor": [[-1.12, 0.16, 0.02], [0.22, -1.32, 0.75], [0.12, 0.25, -3.29]]}, {"site": "O4", "mean": -1.68, "tensor": [[-1.13, 0.02, 0.17], [-0.17, -2.74, 0.53], [0.29, 0.61, -1.18]]}, {"site": "O5", "mean": -1.9, "tensor": [[-1.55, -0.56, -0.72], [-0.68, -2.21, -0.58], [-0.84, -0.72, -1.95]]}, {"site": "O6", "mean": -2.05, "tensor": [[-1.52, 0.26, 0.17], [0.4, -2.81, -0.86], [0.33, -1.1, -1.82]]}], "infrared_active_frequencies_cm-1": [62, 73, 80, 107, 112, 115, 121, 135, 140, 152, 170, 196, 201, 213, 216, 225, 254, 260, 268, 298, 303, 304, 305, 334, 335, 378, 379, 417, 426, 459, 462, 506, 519, 539, 542, 563, 564, 627, 629, 823, 834, 912, 913, 937, 945, 955, 956, 1006, 1033, 1102, 1103], "permittivity_that_each_adds": [0.55, 0.37, 0.02, 1.21, 0.62, 0.89, 0.86, 0.22, 0.28, 0.09, 0.14, 0.1, 0.05, 0.37, 0.64, 0.03, 0.04, 0.02, 0.27, 0.01, 0.01, 0.12, 0.11, 0.0, 0.01, 0.13, 0.41, 0.09, 0.0, 0.0, 0.02, 0.03, 0.01, 0.05, 0.0, 0.01, 0.08, 0.1, 0.01, 0.17, 0.04, 0.07, 0.19, 0.07, 0.04, 0.04, 0.05, 0.0, 0.03, 0.01, 0.07], "other_optical_frequencies_cm-1": [51, 68, 76, 84, 94, 101, 105, 109, 134, 136, 144, 173, 190, 197, 207, 212, 232, 240, 255, 258, 268, 276, 279, 299, 307, 328, 340, 355, 377, 380, 394, 419, 452, 465, 493, 495, 541, 545, 562, 574, 644, 656, 839, 842, 901, 906, 921, 938, 956, 964, 983, 1050, 1121, 1123], "highest_polar_longitudinal_frequency_cm-1": 1153}, "structure": {"cell": {"a": 5.704, "b": 10.027, "c": 8.69, "beta": 91.11}, "sites": [["Ba", "4e", 0.1497, 0.1903, 0.0865], ["V", "4e", 0.3442, 0.5875, 0.0849], ["P", "4e", 0.3474, 0.6163, 0.7201], ["O", "4e", 0.0975, 0.6296, 0.1601], ["O", "4e", 0.1289, 0.5859, 0.6255], ["O", "4e", 0.2845, 0.6689, 0.884], ["O", "4e", 0.311, 0.0675, 0.516], ["O", "4e", 0.4862, 0.0181, 0.2339], ["O", "4e", 0.4936, 0.2238, 0.8515]], "relaxed_in": "r²SCAN", "starting_structure": "a measured one from the Crystallography Open Database"}, "ground_state": {"method": "r²SCAN", "program": "dft", "energy_above_hull_meV_per_atom": 0, "magnetic_order": "none"}, "notes_on_the_results": {"notes": ["Of the 8.74 that the ions add to the mean permittivity, 1.21 comes from the vibration at 107 cm⁻¹ (kinetic energy 56% Ba, 25% O and 14% V), 0.89 from that at 115 cm⁻¹ (50% Ba, 29% O and 11% V) and 0.86 from that at 121 cm⁻¹ (50% O, 36% Ba and 13% V). The lowest vibration that adds 0.1 or more is at 62 cm⁻¹ (58% Ba, 27% O and 11% V), and adds 0.55. The polar vibrations' mean frequency, weighted by what each adds and taken over inverse squares, is 123 cm⁻¹.", "The lowest optical vibration's kinetic energy is 65% Ba and 23% O, and the highest one's 59% O and 40% P.", "The structure's symmetry forbids piezoelectricity."]}, "run_times": {"this_property": ["r²SCAN DFPT Γ-point phonons, permittivity and Born charges with their ground state (36 atoms, 36 k-points, further k-points of its own for the field's response): 2.2 min on 16 vCPUs (AMD EPYC)."]}}